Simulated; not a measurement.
{"fragment": "CF2C(O)CHC(CF)O", "formula": "C5HO2F3", "face": "θ-CuAl₂(101)", "about": "Part of a network of reactions for the thermal atomic layer deposition of CuAl2 on itself. The slab was cut from the crystal at rev-vdW-DF2's lattice (a = 6.044, c = 4.870 Å), and is 6.3 Å thick, with its lowest 42% of atoms held and Al and Cu outermost. In rev-vdW-DF2 its surface energy is 20% above that of the lowest face that was tried, (001), at chemical potentials midway between those of the film's equilibria with its two neighbouring solids. In rev-vdW-DF2's tests of this slab with Cl, CO and an adatom, a finer k-mesh than the energies' moved an energy of adsorption by up to 0.03 eV (2.5%), a wider cell (where the site was the same) by 0.01 eV (1.1%), and more held layers by 0.11 eV (10.4%), where the percentages are of those energies' mean size. By rev-vdW-DF2's static energies this ending would take up more Al even at the film's Al-poor limit, so a lone fragment here binds to a face that would probably be partly covered. The film is taken to be this form of the crystal, though it may grow in another, or be amorphous.", "method": "Plane-wave PAW DFT. rev-vdW-DF2 made the structures and vibrations, from starts that learned potentials proposed, and r²SCAN+rVV10, optB88-vdW and RPBE are single points on those structures. optB88-vdW is close kin to rev-vdW-DF2, so their agreement shows little, and RPBE has no dispersion, so it binds large fragments too weakly. A star marks what is adsorbed. Each fragment is alone in its cell on a clean face, where a film that grows is crowded and rough. Energies are electronic, with no zero-point energy unless they say so. The slab is Al64Cu32, with its lowest 40 atoms held, in a cell of 1.88 nm² by 25 Å, with a dipole correction. Its k-mesh is 2×2 shifted for structures and 2×2 shifted for energies, which are extrapolated from a Gaussian smearing of 0.2 eV. Each energy had a search for lower electronic states. rev-vdW-DF2's also tested for a magnet, and the other methods have spin only where it found one. Free molecules and solids were relaxed in rev-vdW-DF2 too, in cells and meshes of their own, and each method has one cutoff for them and the slab. Atoms count as bonded within 1.22 times the sum of their covalent radii plus 0.1 Å, and hollows of different stacking aren't told apart. Wavenumbers are with the slab held still, so by the reduced mass the stretch of a bond to one of its atoms is too low, by up to about half where that atom is much the lighter.", "search": "The learned potential PET-MAD relaxed 112 starts, which were made by docking it at random sites. It then tried 96 changes to the lowest. Another learned potential relaxed 144 more starts. DFT relaxed 4 of the proposed structures.", "known_errors": ["Against 9 binding energies of H, O and small molecules on Ru, Rh and Ir, derived from measurements, the mean absolute error was 0.33 eV (29% of the mean size) in rev-vdW-DF2, 0.49 (43%) in r²SCAN+rVV10, 0.33 (29%) in optB88-vdW and 0.29 (25%) in RPBE. In rev-vdW-DF2, all of them were too strong. RPBE's error is mostly that of NH₃ and two alkanes, which it binds too weakly or not at all. In rev-vdW-DF2, 7 differences between them of over 0.2 eV (0.61 on average) were 25% off, and 100% had the right sign. So rev-vdW-DF2 missed our pass mark (0.2 eV and 25%, with differences under 50% off and 85% right in sign). Trends between faces are barely tested. No measured case had a halogen, a precursor or a large ligand, or was on Mo or a compound.", "A random 75 early fragments were searched again, about three times as hard and from another seed. In rev-vdW-DF2 that found a state over 0.1 eV lower (3% of a mean formation energy) in 6 of them, by at most 0.8 eV. The larger ones among them had had about 50 to 65 starts on PET-MAD, where later ones have 112."], "first_starts_that_became_something_else_on_PET-MAD": {"CFC(O)CHC(CF)O* + F*": 16, "CC(O)CHC(CF2)O* + F*": 9, "CC(O)CHC(CF)O* + 2 F*": 6, "cyclo[C(O)CF2CFC(O)CH]*": 3, "others": 12}, "formation_energy_eV": {"reaction": "2 H2O(g) + 5 CH4(g) + 3 HF(g) → CF2C(O)CHC(CF)O* + 13 H2(g)", "rev-vdW-DF2": 8.09, "r²SCAN+rVV10": 8.76, "optB88-vdW": 7.67, "RPBE": 10.73, "range": "3.06 eV, 35% of their mean size (1.09 eV without RPBE)", "signs": "agree"}, "in_rev-vdW-DF2": {"bonded": "O to 2 Al; C to 1 Al and 1 Cu; O to 1 Al and 1 Cu", "bonds_to_the_slab_Å": {"O1–Al(s)": [1.88, 1.93], "C3–Al(s)": [2.03], "C3–Cu(s)": [2.05], "O8–Al(s)": [1.79], "O8–Cu(s)": [2.21]}, "own_bonds_Å": {"O1–C2": 1.42, "C2–C3": 1.45, "C3–F4": 1.39, "C2–C5": 1.37, "C5–C7": 1.43, "C7–O8": 1.37, "C7–C9": 1.36, "C9–F10": 1.32, "C9–F11": 1.33}, "bader_charge_e": -2.74, "bader_charges_e": {"O1": -1.5, "C2": 0.36, "C3": -0.2, "F4": -0.64, "C5": -0.0, "C7": 0.61, "O8": -1.34, "C9": 1.14, "F10": -0.63, "F11": -0.63}, "work_function_eV": {"clean": 4.58, "with_it": 4.69}, "d_band_centre_of_the_bonded_atoms_when_clean_eV": -3.3, "largest_move_of_a_slab_atom_Å": 0.63, "wavenumbers_cm-1": "27 72 97 116 132 140 199 223 240 275 305 351 384 414 436 509 556 574 580 624 682 807 843 887 983 1055 1185 1253 1261 1298 1550 1635 3105", "poses_and_their_eV_above_it_on_the_structures_mesh": [["O to 2 Al; C to 1 Al and 1 Cu; O to 1 Al and 1 Cu", 0.0], ["O to 3 Al; C to 1 Al and 1 Cu; O to 1 Al", 0.0], ["O to 2 Al; C to 1 Al and 1 Cu; C to 1 Al; O to 1 Al", 0.01], ["O to 2 Al; C to 1 Al and 1 Cu; O to 1 Al; C to 1 Cu", 0.05]], "structure_Å": "O1 0.00 0.00 -0.18; C2 -0.54 -0.28 1.10; C3 -1.98 -0.07 1.11; F4 -2.48 0.01 2.41; C5 0.23 -0.59 2.18; H6 -0.32 -0.75 3.11; C7 1.66 -0.70 2.26; O8 2.44 -0.61 1.13; C9 2.30 -0.94 3.43; F10 3.61 -1.07 3.54; F11 1.69 -1.09 4.60; Al(s) 0.41 -1.08 -1.73; Al(s) -0.51 1.80 -0.44; Cu(s) -2.95 1.13 -0.23; Al(s) -2.88 -1.43 -0.09; Cu(s) 2.19 -2.28 -0.30; Al(s) 2.59 0.70 -0.08"}, "run_times": ["a search for a fragment's poses with the learned potential PET-MAD (107 atoms): 1,709 s on 16 vCPUs (Intel Xeon).", "relaxations with a learned potential, and not DFT (107 atoms): 23 s on one shared H100.", "rev-vdW-DF2 relaxation of a slab, 5 runs (96 to 107 atoms): 142 to 685 s each on 16 vCPUs (Intel Xeon).", "rev-vdW-DF2 single point on a slab, with a search for lower electronic states, 4 runs (96 to 107 atoms): 40 to 348 s each on 16 vCPUs (Intel Xeon).", "r²SCAN+rVV10 single point on a slab, with a search for lower electronic states, 2 runs (96 to 107 atoms): 136 to 179 s each on 16 vCPUs (AMD EPYC, Intel Xeon).", "optB88-vdW single point on a slab, with a search for lower electronic states, 2 runs (96 to 107 atoms): 31 to 162 s each on 16 vCPUs (AMD EPYC, Intel Xeon).", "RPBE single point on a slab, with a search for lower electronic states, 2 runs (96 to 107 atoms): 27 to 46 s each on 16 vCPUs (AMD EPYC).", "rev-vdW-DF2 force constants of an adsorbate by finite differences in the DFT code, 2 runs (107 atoms): 1,636 to 2,394 s each on 16 vCPUs (Intel Xeon)."]}